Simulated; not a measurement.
{"formula": "TlMn2InBr8", "space_group": "C2/m", "property": "Bader charges", "method": {"name": "r²SCAN+U+rVV10 (U = 1.7 eV on Mn), with Bader's analysis of the density", "program": "our DFT code", "known_error": "In our tests on over 100 crystals, our DFT code's and VASP's mean charges of an element differed by 0.01 e in the median, and by about 0.3 e at most, in perchlorates, where our DFT code's match a calculation with all the electrons."}, "notes": ["Sites are numbered by element in the order of the structure's list, and are given only where an element's atoms differ by 0.05 e or more.", "A Bader charge is not an oxidation state: in a salt it's usually smaller, and in an alloy it also counts how the atoms share the space.", "Our own script averages the atoms' charges, and gives any maximum of the density on a bond between two like atoms of a non-metal or metalloid to those atoms.", "The values leave out spin–orbit coupling.", "The remaining notes are on the crystal's structure and ground state.", "In our tests on five chlorides and bromides, the gap in r²SCAN with a U was up to 1.5 eV too narrow.", "r²SCAN+U+rVV10 can choose the wrong magnetic order, or give one to a crystal that really has none."], "structure": {"cell": {"a": 10.701, "b": 7.624, "c": 9.412, "beta": 97.26}, "sites": [["Tl", "2a", 0, 0, 0], ["Mn", "4i", 0.3779, 0, 0.7249], ["In", "2c", 0, 0, 0.5], ["Br", "4i", 0.2452, 0, 0.4817], ["Br", "4i", 0.3094, 0, 0.961], ["Br", "8j", 0.0341, 0.244, 0.7105]], "relaxed_in": "r²SCAN+U+rVV10 (U = 1.7 eV on Mn)", "starting_structure": "a calculated one from the Alexandria database"}, "values": {"mean_charges_e": {"Tl": 0.74, "Mn": 1.32, "In": 1.53, "Br": -0.61}, "charges_of_unlike_sites_e": {"Br1": -0.58, "Br2": -0.66, "Br3": -0.6}, "mean_basin_volumes_Å3": {"Tl": 34.2, "Mn": 15.2, "In": 15.2, "Br": 37.0}}, "ground_state": {"method": "r²SCAN+U+rVV10", "program": "our DFT code", "energy_above_hull_meV_per_atom": 95, "magnetic_order": "antiferromagnetic"}, "run_times": {"this_property": ["Our DFT code, r²SCAN+U+rVV10 single point with Bader charges (24 atoms, 64 k-points, spin-polarised): 78 s on 16 vCPUs (Intel Xeon)."]}}